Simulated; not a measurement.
{"series": "The ions of TaX, in the gas", "what_changes": "the ligand X", "about": "These values are gathered from the members' own records, and the series may have further members that aren't given here. A pair of members is compared in the methods that have both. The methods disagree on it if two put it in opposite orders, each by more than any stated margin, and it's otherwise too close to tell if one is within that margin. Signs are counted likewise. A percentage is null where the mean size is within the margin. Agreement between methods doesn't show that they're right.", "quantities": [{"quantity": "the vertical ionisation energy, in eV", "methods_and_checks": ["Single points in PySCF, in a triple-zeta basis with diffuse functions (quadruple zeta for CCSD(T)), on ωB97X-D3(BJ) structures, with a shared spin–orbit shift and, unless the value is vertical, zero-point energy. A member may never have been made. The check that follows covers only the members that are marked as within it. On 24 measured vertical ionisation energies of transition metals' compounds (d⁰ and d¹⁰ halides and oxides, metallocenes and two carbonyls), ωB97M-V is off by a mean of 0.22 eV (2.3%), which passes the limit of 5% that was set beforehand, as do its trends."], "members": [{"member": "TaH (X = H)", "note": "The methods disagree on the spin of TaH: the quintet is lower in PBE0-D3(BJ) and r²SCAN-D4, by up to 0.21 eV. The relaxed TaH is taken as the triplet in every method. The spin–orbit shift, which is only rough for a transition metal's ions, is 0.16 eV for this value.", "ωB97M-V": 7.33, "PBE0-D3(BJ)": 7.09, "r²SCAN-D4": 7.21, "B2GP-PLYP-D3(BJ)": 7.22, "CCSD(T)": 7.32}, {"member": "TaMe (X = Me)", "ωB97M-V": 7.02, "PBE0-D3(BJ)": 6.71, "r²SCAN-D4": 6.61, "B2GP-PLYP-D3(BJ)": 6.89, "CCSD(T)": 7.0}, {"member": "TaEt (X = Et)", "ωB97M-V": 6.9, "PBE0-D3(BJ)": 6.57, "r²SCAN-D4": 6.47, "B2GP-PLYP-D3(BJ)": 6.76, "CCSD(T)": 6.88}, {"member": "TaF (X = F)", "note": "The spin–orbit shift, which is only rough for a transition metal's ions, is 0.18 eV for this value. In the reference determinant of CCSD(T), TaF is a mixture of spins (⟨S²⟩ is 2.16, against 2.00 for a pure triplet), which makes CCSD(T) and B2GP-PLYP-D3(BJ) less sure.", "ωB97M-V": 7.79, "PBE0-D3(BJ)": 7.51, "r²SCAN-D4": 7.38, "B2GP-PLYP-D3(BJ)": 7.62, "CCSD(T)": 7.75}, {"member": "TaCl (X = Cl)", "note": "The methods disagree on the spin of TaCl: the quintet is lower in PBE0-D3(BJ) and r²SCAN-D4, by up to 0.22 eV. The relaxed TaCl is taken as the triplet in every method. The spin–orbit shift, which is only rough for a transition metal's ions, is 0.34 eV for this value. Its own record has more doubts.", "ωB97M-V": 7.68, "PBE0-D3(BJ)": 7.36, "r²SCAN-D4": 7.24, "B2GP-PLYP-D3(BJ)": 7.49, "CCSD(T)": 7.63}, {"member": "TaBr (X = Br)", "note": "The methods disagree on the spin of TaBr: the quintet is lower in PBE0-D3(BJ) and r²SCAN-D4, by up to 0.28 eV. The relaxed TaBr is taken as the triplet in every method. The methods disagree on the spin of TaBr: the singlet is lower in r²SCAN-D4, by up to 0.02 eV. The relaxed TaBr is taken as the triplet in every method. Its own record has more doubts.", "ωB97M-V": 7.59, "PBE0-D3(BJ)": 7.23, "r²SCAN-D4": 7.11, "B2GP-PLYP-D3(BJ)": 7.36, "CCSD(T)": 7.51}, {"member": "TaI (X = I)", "note": "The methods disagree on the spin of TaI: the triplet is lower in ωB97M-V, by up to 0.12 eV. The relaxed TaI is taken as the quintet in every method.", "ωB97M-V": 7.01, "PBE0-D3(BJ)": 7.04, "r²SCAN-D4": 7.0, "B2GP-PLYP-D3(BJ)": 6.87, "CCSD(T)": 6.91}, {"member": "Ta(NH2) (X = NH2, amido)", "note": "The lowest state of Ta(NH2)⁺ at the neutral's structure differs from the neutral's by more than one electron's orbital, so a spectrum's first strong band may be another's. In the reference determinant of B2GP-PLYP-D3(BJ), Ta(NH2) is a mixture of spins (⟨S²⟩ is 2.20, against 2.00 for a pure triplet), which makes B2GP-PLYP-D3(BJ) less sure.", "ωB97M-V": 7.05, "PBE0-D3(BJ)": 6.81, "r²SCAN-D4": 6.83, "B2GP-PLYP-D3(BJ)": 6.92, "CCSD(T)": 7.03}, {"member": "Ta(NMe2) (X = NMe2, dimethylamido)", "note": "The lowest state of Ta(NMe2)⁺ at the neutral's structure differs from the neutral's by more than one electron's orbital, so a spectrum's first strong band may be another's. In the reference determinant of B2GP-PLYP-D3(BJ), Ta(NMe2) is a mixture of spins (⟨S²⟩ is 2.19, against 2.00 for a pure triplet), which makes B2GP-PLYP-D3(BJ) less sure.", "ωB97M-V": 6.73, "PBE0-D3(BJ)": 6.43, "r²SCAN-D4": 6.45, "B2GP-PLYP-D3(BJ)": 6.56, "CCSD(T)": 6.69}, {"member": "Ta(NEtMe) (X = NEtMe, ethylmethylamido)", "note": "The lowest state of Ta(NEtMe)⁺ at the neutral's structure differs from the neutral's by more than one electron's orbital, so a spectrum's first strong band may be another's. In the reference determinant of B2GP-PLYP-D3(BJ), Ta(NEtMe) is a mixture of spins (⟨S²⟩ is 2.19, against 2.00 for a pure triplet), which makes B2GP-PLYP-D3(BJ) less sure.", "ωB97M-V": 6.68, "PBE0-D3(BJ)": 6.37, "r²SCAN-D4": 6.39, "B2GP-PLYP-D3(BJ)": 6.5, "CCSD(T)": 6.64}, {"member": "Ta(NEt2) (X = NEt2, diethylamido)", "note": "The lowest state of Ta(NEt2)⁺ at the neutral's structure differs from the neutral's by more than one electron's orbital, so a spectrum's first strong band may be another's. In the reference determinant of B2GP-PLYP-D3(BJ), Ta(NEt2) is a mixture of spins (⟨S²⟩ is 2.19, against 2.00 for a pure triplet), which makes B2GP-PLYP-D3(BJ) less sure.", "ωB97M-V": 6.62, "PBE0-D3(BJ)": 6.3, "r²SCAN-D4": 6.33, "B2GP-PLYP-D3(BJ)": 6.44, "CCSD(T)": 6.58}, {"member": "Ta(OH) (X = OH, hydroxo)", "note": "In the reference determinant of CCSD(T), Ta(OH) is a mixture of spins (⟨S²⟩ is 2.20, against 2.00 for a pure triplet), which makes CCSD(T) and B2GP-PLYP-D3(BJ) less sure.", "ωB97M-V": 6.98, "PBE0-D3(BJ)": 6.71, "r²SCAN-D4": 6.59, "B2GP-PLYP-D3(BJ)": 6.81, "CCSD(T)": 6.97}, {"member": "Ta(OMe) (X = OMe, methoxo)", "note": "In the reference determinant of CCSD(T), Ta(OMe) is a mixture of spins (⟨S²⟩ is 2.18, against 2.00 for a pure triplet), which makes CCSD(T) and B2GP-PLYP-D3(BJ) less sure.", "ωB97M-V": 6.72, "PBE0-D3(BJ)": 6.41, "r²SCAN-D4": 6.29, "B2GP-PLYP-D3(BJ)": 6.52, "CCSD(T)": 6.7}, {"member": "Ta(OEt) (X = OEt, ethoxo)", "note": "In the reference determinant of CCSD(T), Ta(OEt) is a mixture of spins (⟨S²⟩ is 2.18, against 2.00 for a pure triplet), which makes CCSD(T) and B2GP-PLYP-D3(BJ) less sure.", "ωB97M-V": 6.65, "PBE0-D3(BJ)": 6.33, "r²SCAN-D4": 6.2, "B2GP-PLYP-D3(BJ)": 6.44, "CCSD(T)": 6.63}, {"member": "Ta(SH) (X = SH, sulfanyl)", "note": "The methods disagree on the spin of Ta(SH): the quintet is lower in PBE0-D3(BJ), by up to 0.05 eV. The relaxed Ta(SH) is taken as the triplet in every method. In the reference determinant of B2GP-PLYP-D3(BJ), Ta(SH) is a mixture of spins (⟨S²⟩ is 2.32, against 2.00 for a pure triplet), which makes B2GP-PLYP-D3(BJ) less sure.", "ωB97M-V": 7.28, "PBE0-D3(BJ)": 7.05, "r²SCAN-D4": 7.08, "B2GP-PLYP-D3(BJ)": 7.12, "CCSD(T)": 7.24}], "agreement": {"margin": 0.05, "all methods": {"on_each_member's_sign": {"agree": 15, "disagree": 0}, "on_each_pair's_order": {"agree": 85, "disagree": 5, "too_close_to_tell": 15}}, "PBE0-D3(BJ) against ωB97M-V": {"on_each_member's_sign": {"agree": 15, "disagree": 0}, "on_each_pair's_order": {"agree": 92, "disagree": 0, "too_close_to_tell": 13}, "mean_difference": -0.274, "mean_absolute_difference_as_percent_of_the_mean_size": 3.9, "mean_absolute_difference_in_changes_between_members_as_percent_of_their_mean_size": 18.3}, "r²SCAN-D4 against ωB97M-V": {"on_each_member's_sign": {"agree": 15, "disagree": 0}, "on_each_pair's_order": {"agree": 89, "disagree": 1, "too_close_to_tell": 15}, "mean_difference": -0.323, "mean_absolute_difference_as_percent_of_the_mean_size": 4.6, "mean_absolute_difference_in_changes_between_members_as_percent_of_their_mean_size": 34.8}, "B2GP-PLYP-D3(BJ) against ωB97M-V": {"on_each_member's_sign": {"agree": 15, "disagree": 0}, "on_each_pair's_order": {"agree": 93, "disagree": 0, "too_close_to_tell": 12}, "mean_difference": -0.167, "mean_absolute_difference_as_percent_of_the_mean_size": 2.4, "mean_absolute_difference_in_changes_between_members_as_percent_of_their_mean_size": 8.7}, "CCSD(T) against ωB97M-V": {"on_each_member's_sign": {"agree": 15, "disagree": 0}, "on_each_pair's_order": {"agree": 93, "disagree": 0, "too_close_to_tell": 12}, "mean_difference": -0.0367, "mean_absolute_difference_as_percent_of_the_mean_size": 0.5, "mean_absolute_difference_in_changes_between_members_as_percent_of_their_mean_size": 6.0}}}, {"quantity": "the adiabatic ionisation energy, in eV", "methods_and_checks": ["Single points in PySCF, in a triple-zeta basis with diffuse functions (quadruple zeta for CCSD(T)), on ωB97X-D3(BJ) structures, with a shared spin–orbit shift and, unless the value is vertical, zero-point energy. A member may never have been made. Each ion has the lowest form that any start reached. Other isomers weren't searched for, and may lie lower. The check that follows covers only the members that are marked as within it. On 23 measured adiabatic ionisation energies of transition metals' compounds (small oxides, carbonyls, Cp compounds and three monofluorides), ωB97M-V is off by a mean of 0.22 eV (2.9%), which passes the limit of 5% that was set beforehand, as do its trends."], "members": [{"member": "TaH (X = H)", "note": "The methods disagree on the spin of TaH: the quintet is lower in PBE0-D3(BJ) and r²SCAN-D4, by up to 0.21 eV. The relaxed TaH is taken as the triplet in every method. The spin–orbit shift, which is only rough for a transition metal's ions, is 0.16 eV for this value.", "ωB97M-V": 7.33, "PBE0-D3(BJ)": 7.09, "r²SCAN-D4": 7.21, "B2GP-PLYP-D3(BJ)": 7.22, "CCSD(T)": 7.32}, {"member": "TaMe (X = Me)", "ωB97M-V": 7.0, "PBE0-D3(BJ)": 6.69, "r²SCAN-D4": 6.58, "B2GP-PLYP-D3(BJ)": 6.88, "CCSD(T)": 6.99}, {"member": "TaEt (X = Et)", "note": "TaEt⁺ has 1 new Ta–C contact at a bonding distance (2.53 Å) and 1 new Ta–H contact at a bonding distance (2.18 Å). So this value isn't comparable with an intact ion's.", "ωB97M-V": 6.71, "PBE0-D3(BJ)": 6.36, "r²SCAN-D4": 6.27, "B2GP-PLYP-D3(BJ)": 6.6, "CCSD(T)": 6.72}, {"member": "TaF (X = F)", "note": "The spin–orbit shift, which is only rough for a transition metal's ions, is 0.19 eV for this value. In the reference determinant of CCSD(T), TaF is a mixture of spins (⟨S²⟩ is 2.16, against 2.00 for a pure triplet), which makes CCSD(T) and B2GP-PLYP-D3(BJ) less sure.", "ωB97M-V": 7.74, "PBE0-D3(BJ)": 7.45, "r²SCAN-D4": 7.33, "B2GP-PLYP-D3(BJ)": 7.58, "CCSD(T)": 7.72}, {"member": "TaCl (X = Cl)", "note": "The methods disagree on the spin of TaCl: the quintet is lower in PBE0-D3(BJ) and r²SCAN-D4, by up to 0.22 eV. The relaxed TaCl is taken as the triplet in every method. The spin–orbit shift, which is only rough for a transition metal's ions, is 0.35 eV for this value. Its own record has more doubts.", "ωB97M-V": 7.61, "PBE0-D3(BJ)": 7.27, "r²SCAN-D4": 7.16, "B2GP-PLYP-D3(BJ)": 7.42, "CCSD(T)": 7.55}, {"member": "TaBr (X = Br)", "note": "The methods disagree on the spin of TaBr: the quintet is lower in PBE0-D3(BJ) and r²SCAN-D4, by up to 0.28 eV. The relaxed TaBr is taken as the triplet in every method. The methods disagree on the spin of TaBr: the singlet is lower in r²SCAN-D4, by up to 0.02 eV. The relaxed TaBr is taken as the triplet in every method. Its own record has more doubts.", "ωB97M-V": 7.52, "PBE0-D3(BJ)": 7.15, "r²SCAN-D4": 7.05, "B2GP-PLYP-D3(BJ)": 7.3, "CCSD(T)": 7.45}, {"member": "TaI (X = I)", "note": "The methods disagree on the spin of TaI: the triplet is lower in ωB97M-V, by up to 0.12 eV. The relaxed TaI is taken as the quintet in every method.", "ωB97M-V": 6.95, "PBE0-D3(BJ)": 6.97, "r²SCAN-D4": 6.95, "B2GP-PLYP-D3(BJ)": 6.81, "CCSD(T)": 6.86}, {"member": "Ta(NH2) (X = NH2, amido)", "note": "In the reference determinant of B2GP-PLYP-D3(BJ), Ta(NH2) is a mixture of spins (⟨S²⟩ is 2.20, against 2.00 for a pure triplet), which makes B2GP-PLYP-D3(BJ) less sure. The doublet of Ta(NH2)⁺ lies too close to its quartet to be sure of its spin.", "ωB97M-V": 7.0, "PBE0-D3(BJ)": 6.76, "r²SCAN-D4": 6.78, "B2GP-PLYP-D3(BJ)": 6.88, "CCSD(T)": 7.0}, {"member": "Ta(NMe2) (X = NMe2, dimethylamido)", "note": "In the reference determinant of B2GP-PLYP-D3(BJ), Ta(NMe2) is a mixture of spins (⟨S²⟩ is 2.19, against 2.00 for a pure triplet), which makes B2GP-PLYP-D3(BJ) less sure. The doublet of Ta(NMe2)⁺ lies too close to its quartet to be sure of its spin.", "ωB97M-V": 6.66, "PBE0-D3(BJ)": 6.35, "r²SCAN-D4": 6.37, "B2GP-PLYP-D3(BJ)": 6.51, "CCSD(T)": 6.64}, {"member": "Ta(NEtMe) (X = NEtMe, ethylmethylamido)", "note": "Ta(NEtMe)⁺ has 1 new Ta–C contact at a bonding distance (2.58 Å) and 1 new Ta–H contact at a bonding distance (2.28 Å). So this value isn't comparable with an intact ion's. In the reference determinant of B2GP-PLYP-D3(BJ), Ta(NEtMe) is a mixture of spins (⟨S²⟩ is 2.19, against 2.00 for a pure triplet), which makes B2GP-PLYP-D3(BJ) less sure. The doublet of Ta(NEtMe)⁺ lies too close to its quartet to be sure of its spin.", "ωB97M-V": 6.56, "PBE0-D3(BJ)": 6.23, "r²SCAN-D4": 6.25, "B2GP-PLYP-D3(BJ)": 6.39, "CCSD(T)": 6.54}, {"member": "Ta(NEt2) (X = NEt2, diethylamido)", "note": "Ta(NEt2)⁺ has 1 new Ta–H contact at a bonding distance (2.31 Å). So this value isn't comparable with an intact ion's. In the reference determinant of B2GP-PLYP-D3(BJ), Ta(NEt2) is a mixture of spins (⟨S²⟩ is 2.19, against 2.00 for a pure triplet), which makes B2GP-PLYP-D3(BJ) less sure. The doublet of Ta(NEt2)⁺ lies too close to its quartet to be sure of its spin.", "ωB97M-V": 6.45, "PBE0-D3(BJ)": 6.11, "r²SCAN-D4": 6.13, "B2GP-PLYP-D3(BJ)": 6.27, "CCSD(T)": 6.43}, {"member": "Ta(OH) (X = OH, hydroxo)", "note": "In the reference determinant of CCSD(T), Ta(OH) is a mixture of spins (⟨S²⟩ is 2.20, against 2.00 for a pure triplet), which makes CCSD(T) and B2GP-PLYP-D3(BJ) less sure. The doublet of Ta(OH)⁺ lies too close to its quartet to be sure of its spin.", "ωB97M-V": 6.95, "PBE0-D3(BJ)": 6.66, "r²SCAN-D4": 6.55, "B2GP-PLYP-D3(BJ)": 6.78, "CCSD(T)": 6.95}, {"member": "Ta(OMe) (X = OMe, methoxo)", "note": "In the reference determinant of CCSD(T), Ta(OMe) is a mixture of spins (⟨S²⟩ is 2.18, against 2.00 for a pure triplet), which makes CCSD(T) and B2GP-PLYP-D3(BJ) less sure. The doublet of Ta(OMe)⁺ lies too close to its quartet to be sure of its spin.", "ωB97M-V": 6.65, "PBE0-D3(BJ)": 6.34, "r²SCAN-D4": 6.22, "B2GP-PLYP-D3(BJ)": 6.45, "CCSD(T)": 6.64}, {"member": "Ta(OEt) (X = OEt, ethoxo)", "note": "In the reference determinant of CCSD(T), Ta(OEt) is a mixture of spins (⟨S²⟩ is 2.18, against 2.00 for a pure triplet), which makes CCSD(T) and B2GP-PLYP-D3(BJ) less sure. The doublet of Ta(OEt)⁺ lies too close to its quartet to be sure of its spin.", "ωB97M-V": 6.56, "PBE0-D3(BJ)": 6.24, "r²SCAN-D4": 6.12, "B2GP-PLYP-D3(BJ)": 6.35, "CCSD(T)": 6.56}, {"member": "Ta(SH) (X = SH, sulfanyl)", "note": "The methods disagree on the spin of Ta(SH): the quintet is lower in PBE0-D3(BJ), by up to 0.05 eV. The relaxed Ta(SH) is taken as the triplet in every method. In the reference determinant of B2GP-PLYP-D3(BJ), Ta(SH) is a mixture of spins (⟨S²⟩ is 2.32, against 2.00 for a pure triplet), which makes B2GP-PLYP-D3(BJ) less sure.", "ωB97M-V": 7.26, "PBE0-D3(BJ)": 7.02, "r²SCAN-D4": 7.05, "B2GP-PLYP-D3(BJ)": 7.1, "CCSD(T)": 7.22}], "agreement": {"margin": 0.05, "all methods": {"on_each_member's_sign": {"agree": 15, "disagree": 0}, "on_each_pair's_order": {"agree": 88, "disagree": 5, "too_close_to_tell": 12}}, "PBE0-D3(BJ) against ωB97M-V": {"on_each_member's_sign": {"agree": 15, "disagree": 0}, "on_each_pair's_order": {"agree": 94, "disagree": 0, "too_close_to_tell": 11}, "mean_difference": -0.284, "mean_absolute_difference_as_percent_of_the_mean_size": 4.1, "mean_absolute_difference_in_changes_between_members_as_percent_of_their_mean_size": 17.7}, "r²SCAN-D4 against ωB97M-V": {"on_each_member's_sign": {"agree": 15, "disagree": 0}, "on_each_pair's_order": {"agree": 89, "disagree": 1, "too_close_to_tell": 15}, "mean_difference": -0.329, "mean_absolute_difference_as_percent_of_the_mean_size": 4.7, "mean_absolute_difference_in_changes_between_members_as_percent_of_their_mean_size": 31.8}, "B2GP-PLYP-D3(BJ) against ωB97M-V": {"on_each_member's_sign": {"agree": 15, "disagree": 0}, "on_each_pair's_order": {"agree": 96, "disagree": 0, "too_close_to_tell": 9}, "mean_difference": -0.161, "mean_absolute_difference_as_percent_of_the_mean_size": 2.3, "mean_absolute_difference_in_changes_between_members_as_percent_of_their_mean_size": 8.8}, "CCSD(T) against ωB97M-V": {"on_each_member's_sign": {"agree": 15, "disagree": 0}, "on_each_pair's_order": {"agree": 96, "disagree": 0, "too_close_to_tell": 9}, "mean_difference": -0.024, "mean_absolute_difference_as_percent_of_the_mean_size": 0.4, "mean_absolute_difference_in_changes_between_members_as_percent_of_their_mean_size": 6.5}}}, {"quantity": "the adiabatic electron affinity, in eV", "methods_and_checks": ["Single points in PySCF, in a triple-zeta basis with diffuse functions (quadruple zeta for CCSD(T)), on ωB97X-D3(BJ) structures, with a shared spin–orbit shift and, unless the value is vertical, zero-point energy. A member may never have been made. Each ion has the lowest form that any start reached. Other isomers weren't searched for, and may lie lower. The check that follows covers only the members that are marked as within it. On 36 measured adiabatic electron affinities of transition metals' compounds (mostly oxides and carbonyls, with only two halides), ωB97M-V is off by a mean of 0.20 eV (9.8%), which passes the limit of 12% that was set beforehand, as do its trends."], "members": [{"member": "TaH (X = H)", "note": "The methods disagree on the spin of TaH: the quintet is lower in PBE0-D3(BJ) and r²SCAN-D4, by up to 0.21 eV. The relaxed TaH is taken as the triplet in every method.", "ωB97M-V": 0.7, "PBE0-D3(BJ)": 0.89, "r²SCAN-D4": 0.77, "B2GP-PLYP-D3(BJ)": 0.65, "CCSD(T)": 0.79}, {"member": "TaMe (X = Me)", "ωB97M-V": 0.49, "PBE0-D3(BJ)": 0.68, "r²SCAN-D4": 0.75, "B2GP-PLYP-D3(BJ)": 0.44, "CCSD(T)": 0.63}, {"member": "TaEt (X = Et)", "ωB97M-V": 0.47, "PBE0-D3(BJ)": 0.65, "r²SCAN-D4": 0.71, "B2GP-PLYP-D3(BJ)": 0.41, "CCSD(T)": 0.61}, {"member": "TaF (X = F)", "note": "The spin–orbit shift, which is only rough for a transition metal's ions, is 0.14 eV for this value. In the reference determinant of CCSD(T), TaF is a mixture of spins (⟨S²⟩ is 2.16, against 2.00 for a pure triplet), which makes CCSD(T) and B2GP-PLYP-D3(BJ) less sure.", "ωB97M-V": 0.55, "PBE0-D3(BJ)": 0.7, "r²SCAN-D4": 0.79, "B2GP-PLYP-D3(BJ)": 0.55, "CCSD(T)": 0.57}, {"member": "TaCl (X = Cl)", "note": "The methods disagree on the spin of TaCl: the quintet is lower in PBE0-D3(BJ) and r²SCAN-D4, by up to 0.22 eV. The relaxed TaCl is taken as the triplet in every method. In the reference determinant of B2GP-PLYP-D3(BJ), TaCl is a mixture of spins (⟨S²⟩ is 2.36, against 2.00 for a pure triplet), which makes B2GP-PLYP-D3(BJ) less sure.", "ωB97M-V": 1.12, "PBE0-D3(BJ)": 1.23, "r²SCAN-D4": 1.26, "B2GP-PLYP-D3(BJ)": 1.16, "CCSD(T)": 1.15}, {"member": "TaBr (X = Br)", "note": "The methods disagree on the spin of TaBr: the quintet is lower in PBE0-D3(BJ) and r²SCAN-D4, by up to 0.28 eV. The relaxed TaBr is taken as the triplet in every method. The methods disagree on the spin of TaBr: the singlet is lower in r²SCAN-D4, by up to 0.02 eV. The relaxed TaBr is taken as the triplet in every method. Its own record has more doubts.", "ωB97M-V": 1.28, "PBE0-D3(BJ)": 1.37, "r²SCAN-D4": 1.39, "B2GP-PLYP-D3(BJ)": 1.31, "CCSD(T)": 1.31}, {"member": "TaI (X = I)", "note": "The methods disagree on the spin of TaI: the triplet is lower in ωB97M-V, by up to 0.12 eV. The relaxed TaI is taken as the quintet in every method. The spin–orbit shift, which is only rough for a transition metal's ions, is 0.21 eV for this value.", "ωB97M-V": 1.93, "PBE0-D3(BJ)": 1.57, "r²SCAN-D4": 1.5, "B2GP-PLYP-D3(BJ)": 1.8, "CCSD(T)": 1.9}, {"member": "Ta(NH2) (X = NH2, amido)", "note": "In the reference determinant of B2GP-PLYP-D3(BJ), Ta(NH2) is a mixture of spins (⟨S²⟩ is 2.20, against 2.00 for a pure triplet), which makes B2GP-PLYP-D3(BJ) less sure.", "ωB97M-V": 0.16, "PBE0-D3(BJ)": 0.29, "r²SCAN-D4": 0.22, "B2GP-PLYP-D3(BJ)": 0.13, "CCSD(T)": 0.3}, {"member": "Ta(NMe2) (X = NMe2, dimethylamido)", "note": "In the reference determinant of B2GP-PLYP-D3(BJ), Ta(NMe2) is a mixture of spins (⟨S²⟩ is 2.19, against 2.00 for a pure triplet), which makes B2GP-PLYP-D3(BJ) less sure.", "ωB97M-V": 0.16, "PBE0-D3(BJ)": 0.27, "r²SCAN-D4": 0.21, "B2GP-PLYP-D3(BJ)": 0.08, "CCSD(T)": 0.26}, {"member": "Ta(NEtMe) (X = NEtMe, ethylmethylamido)", "note": "In the reference determinant of B2GP-PLYP-D3(BJ), Ta(NEtMe) is a mixture of spins (⟨S²⟩ is 2.19, against 2.00 for a pure triplet), which makes B2GP-PLYP-D3(BJ) less sure.", "ωB97M-V": 0.17, "PBE0-D3(BJ)": 0.27, "r²SCAN-D4": 0.22, "B2GP-PLYP-D3(BJ)": 0.09, "CCSD(T)": 0.28}, {"member": "Ta(NEt2) (X = NEt2, diethylamido)", "note": "In the reference determinant of B2GP-PLYP-D3(BJ), Ta(NEt2) is a mixture of spins (⟨S²⟩ is 2.19, against 2.00 for a pure triplet), which makes B2GP-PLYP-D3(BJ) less sure.", "ωB97M-V": 0.18, "PBE0-D3(BJ)": 0.28, "r²SCAN-D4": 0.22, "B2GP-PLYP-D3(BJ)": 0.1, "CCSD(T)": 0.29}, {"member": "Ta(OH) (X = OH, hydroxo)", "note": "In the reference determinant of CCSD(T), Ta(OH) is a mixture of spins (⟨S²⟩ is 2.20, against 2.00 for a pure triplet), which makes CCSD(T) and B2GP-PLYP-D3(BJ) less sure.", "ωB97M-V": 0.44, "PBE0-D3(BJ)": 0.59, "r²SCAN-D4": 0.69, "B2GP-PLYP-D3(BJ)": 0.44, "CCSD(T)": 0.49}, {"member": "Ta(OMe) (X = OMe, methoxo)", "note": "In the reference determinant of CCSD(T), Ta(OMe) is a mixture of spins (⟨S²⟩ is 2.18, against 2.00 for a pure triplet), which makes CCSD(T) and B2GP-PLYP-D3(BJ) less sure.", "ωB97M-V": 0.29, "PBE0-D3(BJ)": 0.42, "r²SCAN-D4": 0.54, "B2GP-PLYP-D3(BJ)": 0.26, "CCSD(T)": 0.32}, {"member": "Ta(OEt) (X = OEt, ethoxo)", "note": "In the reference determinant of CCSD(T), Ta(OEt) is a mixture of spins (⟨S²⟩ is 2.18, against 2.00 for a pure triplet), which makes CCSD(T) and B2GP-PLYP-D3(BJ) less sure.", "ωB97M-V": 0.29, "PBE0-D3(BJ)": 0.41, "r²SCAN-D4": 0.53, "B2GP-PLYP-D3(BJ)": 0.25, "CCSD(T)": 0.32}, {"member": "Ta(SH) (X = SH, sulfanyl)", "note": "The methods disagree on the spin of Ta(SH): the quintet is lower in PBE0-D3(BJ), by up to 0.05 eV. The relaxed Ta(SH) is taken as the triplet in every method. In the reference determinant of B2GP-PLYP-D3(BJ), Ta(SH) is a mixture of spins (⟨S²⟩ is 2.32, against 2.00 for a pure triplet), which makes B2GP-PLYP-D3(BJ) less sure.", "ωB97M-V": 0.95, "PBE0-D3(BJ)": 1.02, "r²SCAN-D4": 0.92, "B2GP-PLYP-D3(BJ)": 0.91, "CCSD(T)": 1.07}], "agreement": {"margin": 0.05, "all methods": {"on_each_member's_sign": {"agree": 15, "disagree": 0}, "on_each_pair's_order": {"agree": 85, "disagree": 1, "too_close_to_tell": 19}}, "PBE0-D3(BJ) against ωB97M-V": {"on_each_member's_sign": {"agree": 15, "disagree": 0}, "on_each_pair's_order": {"agree": 93, "disagree": 0, "too_close_to_tell": 12}, "mean_difference": 0.0973, "mean_absolute_difference_as_percent_of_the_mean_size": 23.7, "mean_absolute_difference_in_changes_between_members_as_percent_of_their_mean_size": 18.9}, "r²SCAN-D4 against ωB97M-V": {"on_each_member's_sign": {"agree": 15, "disagree": 0}, "on_each_pair's_order": {"agree": 92, "disagree": 0, "too_close_to_tell": 13}, "mean_difference": 0.103, "mean_absolute_difference_as_percent_of_the_mean_size": 26.8, "mean_absolute_difference_in_changes_between_members_as_percent_of_their_mean_size": 32.4}, "B2GP-PLYP-D3(BJ) against ωB97M-V": {"on_each_member's_sign": {"agree": 15, "disagree": 0}, "on_each_pair's_order": {"agree": 95, "disagree": 0, "too_close_to_tell": 10}, "mean_difference": -0.04, "mean_absolute_difference_as_percent_of_the_mean_size": 8.1, "mean_absolute_difference_in_changes_between_members_as_percent_of_their_mean_size": 9.4}, "CCSD(T) against ωB97M-V": {"on_each_member's_sign": {"agree": 15, "disagree": 0}, "on_each_pair's_order": {"agree": 87, "disagree": 1, "too_close_to_tell": 17}, "mean_difference": 0.074, "mean_absolute_difference_as_percent_of_the_mean_size": 12.7, "mean_absolute_difference_in_changes_between_members_as_percent_of_their_mean_size": 11.4}}}, {"quantity": "the peak of the total cross section for ionisation by electrons, in Å²", "methods_and_checks": ["The binary-encounter-Bethe (BEB) model, on PySCF's Hartree–Fock orbitals with its threshold moved to DFT's ionisation energy, or on G₀W₀'s levels from ωB97X-D3(BJ). Both have core potentials beyond Ne. On 1 measured peak cross section of a transition metal's compound, BEB on Hartree–Fock's levels is off by 0.30 Å² (2.0%), but that is too few to judge."], "members": [{"member": "TaH (X = H)", "note": "The methods disagree on the spin of TaH: the quintet is lower in PBE0-D3(BJ) and r²SCAN-D4, by up to 0.21 eV. The relaxed TaH is taken as the triplet in every method.", "BEB on Hartree–Fock's levels": 6.77, "BEB on G₀W₀'s levels": 8.09}, {"member": "TaMe (X = Me)", "BEB on Hartree–Fock's levels": 9.28, "BEB on G₀W₀'s levels": 11.1}, {"member": "TaEt (X = Et)", "BEB on Hartree–Fock's levels": 11.8, "BEB on G₀W₀'s levels": 14.1}, {"member": "TaF (X = F)", "note": "In the reference determinant of CCSD(T), TaF is a mixture of spins (⟨S²⟩ is 2.16, against 2.00 for a pure triplet), which makes CCSD(T) and B2GP-PLYP-D3(BJ) less sure.", "BEB on Hartree–Fock's levels": 6.29, "BEB on G₀W₀'s levels": 7.67}, {"member": "TaCl (X = Cl)", "note": "The methods disagree on the spin of TaCl: the quintet is lower in PBE0-D3(BJ) and r²SCAN-D4, by up to 0.22 eV. The relaxed TaCl is taken as the triplet in every method. In the reference determinant of B2GP-PLYP-D3(BJ), TaCl is a mixture of spins (⟨S²⟩ is 2.36, against 2.00 for a pure triplet), which makes B2GP-PLYP-D3(BJ) less sure.", "BEB on Hartree–Fock's levels": 8.63, "BEB on G₀W₀'s levels": 10.4}, {"member": "TaBr (X = Br)", "note": "Hartree–Fock's electronic state is only partly like DFT's, so the sum on its levels is rougher than usual. The methods disagree on the spin of TaBr: the quintet is lower in PBE0-D3(BJ) and r²SCAN-D4, by up to 0.28 eV. The relaxed TaBr is taken as the triplet in every method. Its own record has more doubts.", "BEB on Hartree–Fock's levels": 9.56, "BEB on G₀W₀'s levels": 11.5}, {"member": "TaI (X = I)", "note": "The methods disagree on the spin of TaI: the triplet is lower in ωB97M-V, by up to 0.12 eV. The relaxed TaI is taken as the quintet in every method.", "BEB on Hartree–Fock's levels": 11.9, "BEB on G₀W₀'s levels": 13.3}, {"member": "Ta(NH2) (X = NH2, amido)", "note": "In the reference determinant of B2GP-PLYP-D3(BJ), Ta(NH2) is a mixture of spins (⟨S²⟩ is 2.20, against 2.00 for a pure triplet), which makes B2GP-PLYP-D3(BJ) less sure.", "BEB on Hartree–Fock's levels": 9.13, "BEB on G₀W₀'s levels": 10.6}, {"member": "Ta(NMe2) (X = NMe2, dimethylamido)", "note": "In the reference determinant of B2GP-PLYP-D3(BJ), Ta(NMe2) is a mixture of spins (⟨S²⟩ is 2.19, against 2.00 for a pure triplet), which makes B2GP-PLYP-D3(BJ) less sure.", "BEB on Hartree–Fock's levels": 14.1, "BEB on G₀W₀'s levels": 16.4}, {"member": "Ta(NEtMe) (X = NEtMe, ethylmethylamido)", "note": "In the reference determinant of B2GP-PLYP-D3(BJ), Ta(NEtMe) is a mixture of spins (⟨S²⟩ is 2.19, against 2.00 for a pure triplet), which makes B2GP-PLYP-D3(BJ) less sure.", "BEB on Hartree–Fock's levels": 16.6, "BEB on G₀W₀'s levels": 19.2}, {"member": "Ta(NEt2) (X = NEt2, diethylamido)", "note": "In the reference determinant of B2GP-PLYP-D3(BJ), Ta(NEt2) is a mixture of spins (⟨S²⟩ is 2.19, against 2.00 for a pure triplet), which makes B2GP-PLYP-D3(BJ) less sure.", "BEB on Hartree–Fock's levels": 19.1, "BEB on G₀W₀'s levels": 22.1}, {"member": "Ta(OH) (X = OH, hydroxo)", "note": "In the reference determinant of CCSD(T), Ta(OH) is a mixture of spins (⟨S²⟩ is 2.20, against 2.00 for a pure triplet), which makes CCSD(T) and B2GP-PLYP-D3(BJ) less sure.", "BEB on Hartree–Fock's levels": 7.76, "BEB on G₀W₀'s levels": 9.46}, {"member": "Ta(OMe) (X = OMe, methoxo)", "note": "In the reference determinant of CCSD(T), Ta(OMe) is a mixture of spins (⟨S²⟩ is 2.18, against 2.00 for a pure triplet), which makes CCSD(T) and B2GP-PLYP-D3(BJ) less sure.", "BEB on Hartree–Fock's levels": 10.2, "BEB on G₀W₀'s levels": 12.3}, {"member": "Ta(OEt) (X = OEt, ethoxo)", "note": "In the reference determinant of CCSD(T), Ta(OEt) is a mixture of spins (⟨S²⟩ is 2.18, against 2.00 for a pure triplet), which makes CCSD(T) and B2GP-PLYP-D3(BJ) less sure.", "BEB on Hartree–Fock's levels": 12.6, "BEB on G₀W₀'s levels": 15.0}, {"member": "Ta(SH) (X = SH, sulfanyl)", "note": "The methods disagree on the spin of Ta(SH): the quintet is lower in PBE0-D3(BJ), by up to 0.05 eV. The relaxed Ta(SH) is taken as the triplet in every method. In the reference determinant of B2GP-PLYP-D3(BJ), Ta(SH) is a mixture of spins (⟨S²⟩ is 2.32, against 2.00 for a pure triplet), which makes B2GP-PLYP-D3(BJ) less sure.", "BEB on Hartree–Fock's levels": 10.3, "BEB on G₀W₀'s levels": 11.8}], "agreement": {"BEB on G₀W₀'s levels against BEB on Hartree–Fock's levels": {"on_each_member's_sign": {"agree": 15, "disagree": 0}, "on_each_pair's_order": {"agree": 103, "disagree": 2}, "mean_difference": 1.93, "mean_absolute_difference_as_percent_of_the_mean_size": 17.7, "mean_absolute_difference_in_changes_between_members_as_percent_of_their_mean_size": 14.6}}}, {"quantity": "the mean static electronic polarisability, in Å³", "methods_and_checks": ["ωB97M-V without its VV10 term, in PySCF, with all electrons in x2c-TZVPPall and diffuse functions. The polarisability is the electronic part alone, from the dipole in small static fields. The check that follows covers only the members that are marked as within it. On 16 measured polarisabilities (of hydrides, halides, three metallocenes and OsO4), ωB97M-V is off by a mean of 0.31 Å³ (3.6%), which passes the limit of 6% that was set beforehand, as do its trends."], "members": [{"member": "TaH (X = H)", "note": "The methods disagree on the spin of TaH: the quintet is lower in PBE0-D3(BJ) and r²SCAN-D4, by up to 0.21 eV. The relaxed TaH is taken as the triplet in every method.", "ωB97M-V": 11.5}, {"member": "TaMe (X = Me)", "ωB97M-V": 14.0}, {"member": "TaEt (X = Et)", "ωB97M-V": 15.9}, {"member": "TaF (X = F)", "note": "In the reference determinant of CCSD(T), TaF is a mixture of spins (⟨S²⟩ is 2.16, against 2.00 for a pure triplet), which makes CCSD(T) and B2GP-PLYP-D3(BJ) less sure.", "ωB97M-V": 10.8}, {"member": "TaCl (X = Cl)", "note": "The methods disagree on the spin of TaCl: the quintet is lower in PBE0-D3(BJ) and r²SCAN-D4, by up to 0.22 eV. The relaxed TaCl is taken as the triplet in every method. In the reference determinant of B2GP-PLYP-D3(BJ), TaCl is a mixture of spins (⟨S²⟩ is 2.36, against 2.00 for a pure triplet), which makes B2GP-PLYP-D3(BJ) less sure.", "ωB97M-V": 13.2}, {"member": "TaBr (X = Br)", "note": "The methods disagree on the spin of TaBr: the quintet is lower in PBE0-D3(BJ) and r²SCAN-D4, by up to 0.28 eV. The relaxed TaBr is taken as the triplet in every method. The methods disagree on the spin of TaBr: the singlet is lower in r²SCAN-D4, by up to 0.02 eV. The relaxed TaBr is taken as the triplet in every method. Its own record has more doubts.", "ωB97M-V": 14.4}, {"member": "TaI (X = I)", "note": "The methods disagree on the spin of TaI: the triplet is lower in ωB97M-V, by up to 0.12 eV. The relaxed TaI is taken as the quintet in every method.", "ωB97M-V": 16.0}, {"member": "Ta(NH2) (X = NH2, amido)", "note": "In the reference determinant of B2GP-PLYP-D3(BJ), Ta(NH2) is a mixture of spins (⟨S²⟩ is 2.20, against 2.00 for a pure triplet), which makes B2GP-PLYP-D3(BJ) less sure.", "ωB97M-V": 13.3}, {"member": "Ta(NMe2) (X = NMe2, dimethylamido)", "note": "In the reference determinant of B2GP-PLYP-D3(BJ), Ta(NMe2) is a mixture of spins (⟨S²⟩ is 2.19, against 2.00 for a pure triplet), which makes B2GP-PLYP-D3(BJ) less sure.", "ωB97M-V": 17.4}, {"member": "Ta(NEtMe) (X = NEtMe, ethylmethylamido)", "note": "In the reference determinant of B2GP-PLYP-D3(BJ), Ta(NEtMe) is a mixture of spins (⟨S²⟩ is 2.19, against 2.00 for a pure triplet), which makes B2GP-PLYP-D3(BJ) less sure.", "ωB97M-V": 19.2}, {"member": "Ta(NEt2) (X = NEt2, diethylamido)", "note": "In the reference determinant of B2GP-PLYP-D3(BJ), Ta(NEt2) is a mixture of spins (⟨S²⟩ is 2.19, against 2.00 for a pure triplet), which makes B2GP-PLYP-D3(BJ) less sure.", "ωB97M-V": 21.0}, {"member": "Ta(OH) (X = OH, hydroxo)", "note": "In the reference determinant of CCSD(T), Ta(OH) is a mixture of spins (⟨S²⟩ is 2.20, against 2.00 for a pure triplet), which makes CCSD(T) and B2GP-PLYP-D3(BJ) less sure.", "ωB97M-V": 12.4}, {"member": "Ta(OMe) (X = OMe, methoxo)", "note": "In the reference determinant of CCSD(T), Ta(OMe) is a mixture of spins (⟨S²⟩ is 2.18, against 2.00 for a pure triplet), which makes CCSD(T) and B2GP-PLYP-D3(BJ) less sure.", "ωB97M-V": 14.7}, {"member": "Ta(OEt) (X = OEt, ethoxo)", "note": "In the reference determinant of CCSD(T), Ta(OEt) is a mixture of spins (⟨S²⟩ is 2.18, against 2.00 for a pure triplet), which makes CCSD(T) and B2GP-PLYP-D3(BJ) less sure.", "ωB97M-V": 16.6}, {"member": "Ta(SH) (X = SH, sulfanyl)", "note": "The methods disagree on the spin of Ta(SH): the quintet is lower in PBE0-D3(BJ), by up to 0.05 eV. The relaxed Ta(SH) is taken as the triplet in every method. In the reference determinant of B2GP-PLYP-D3(BJ), Ta(SH) is a mixture of spins (⟨S²⟩ is 2.32, against 2.00 for a pure triplet), which makes B2GP-PLYP-D3(BJ) less sure.", "ωB97M-V": 14.5}]}]}